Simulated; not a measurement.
{"title": "HF splitting its H–F bond over YF₂ and O, with a second HF as the proton's relay, on fluorinated bixbyite Y₂O₃(111), with 9.3 F per nm², at site 2", "sort": "a cation's further halogenation", "process": "chemical etching, by neutral molecules or atoms in a vacuum, with no ions, light or solvent", "equation": "*YF₂ + *O + HF(g) + HF(g) → *YF₂–F + *O–H + HF(g)", "notation": "A star marks an atom that is bound to the rest of the solid, a dot a dangling bond, and (g) one molecule or atom in the gas. A cation is written with every halogen that touches it, shared ones included, and without its other anions, so that isn't its valence.", "surface": "fluorinated bixbyite Y₂O₃(111), with 9.3 F per nm².", "molecules": ["HF, hydrogen fluoride"], "series": [{"series": "A molecule parts over two of the surface's atoms (the etchant: HF; the surface: fluorinated bixbyite Y₂O₃(111), with 9.3 F per nm²; the site: 2; the cation's halogens: F₂; the atoms to which its halves are drawn: Y and O)", "what_changes": "the proton's relay", "here": "HF"}, {"series": "A molecule parts over two of the surface's atoms (the etchant: HF; the proton's relay: HF; the cation's halogens: F₂; the atoms to which its halves are drawn: a cation and O)", "what_changes": "the surface and its site", "here": "fluorinated bixbyite Y₂O₃(111), with 9.3 F per nm²; site 2, Y and O"}], "method": {"slab": "The slab was cut from the bulk crystal, with 3 trilayers, of which the lowest is held. Some of the top layer's O were each exchanged for two F, at places that were sought with the learned potential PET-MAD and ranked in r²SCAN+rVV10. That layer is a disordered oxyfluoride, with one F in six below the plane of its Y, and one in the next trilayer. Its back is bare and relaxed. For this record DFT relaxed all but the 40 held atoms of the slab's 129 (Y₄₈O₆₃F₁₈), in a periodic cell of 14.97 by 14.97 Å at 120° (1.94 nm²) that is 25 Å high. The cell's sides and the held atoms' places were set beforehand, with our DFT code, another plane-wave PAW code.", "dft": "Plane-wave PAW DFT in VASP 6.6.1, with a cutoff of 500 eV, the Γ point alone, Gaussian smearing of 0.01 eV and a dipole correction. Each gas is one molecule in a box, at the same cutoff. The PAW datasets are VASP's F_GW_new, H_GW, O_GW_new and Y_sv, whose projectors are applied in real space on slabs. Structures were converged on r²SCAN+rVV10's own forces, to 0.03 eV/Å unless a doubt says otherwise, by our optimiser, in which a learned potential only chooses the next point. Each energy is then a single point from a fresh start, with its total moment held at a whole number. Where a closed shell on a slab had orbitals that polarise easily, or a narrow gap, a start with opposed moments was tried too, and a triplet if that won, if the gap was narrow or, in r²SCAN+rVV10, if one atom had filled and empty levels close together. A molecule with a small gap was tried at other total moments. Other methods began from r²SCAN+rVV10's moments, and on a slab kept an open shell's total. The lowest state is given, and that search can miss a lower one. The values in HSE06-D3(BJ), rev-vdW-DF2 and RPBE are such single points on r²SCAN+rVV10's structures, and not those methods' own minima or saddles. RPBE has no dispersion term, so can put a state that dispersion binds, as it does a large adsorbed molecule, far too high. Short launches in RPBE start each run, seed its spins, and print the charges of r²SCAN+rVV10's orbitals, which they then hold still. Their energies and forces, of which VASP can warn, aren't used. HSE06's exact exchange is on VASP's coarser grid (PRECFOCK = Fast), which by an estimate puts about 1% of such cases off by 0.02 to 0.05 eV, or over 10% of a small value.", "search": "Paths were searched with the potential PET-MAD (PET-MAD-S 1.6, learned from r²SCAN without spin), with D3(BJ) added. From 4 choices of reacting atoms it relaxed 171 poses with the bonds half made, tried to climb from 23 of them to saddles, and drove the bonds from 16 other starts, and found 16 paths, repeats included. One of the lowest paths was then tried in DFT. A lower path, or another reaction altogether, may exist. Any barrier between the gas and the path's start wasn't searched for in DFT. Beside those counts, a second search from 31 new starts, with another learned potential, offered DFT one further path. The lowest product was also sought by a second search, from new starts.", "zero_point_terms": "They are harmonic, from the vibrations of 13 atoms at and around the reacting bonds, with all the others held. DFT's are from central differences of 0.03 Å, which soften the turning of an X–H, so that a free H₂'s or HF's reads up to about 200i cm⁻¹. "}, "known_errors": ["This sort of step hasn't been checked against measurements. Where 17 saddles from the same search were set against experiments, mostly for small molecules on silicon and metals, r²SCAN+rVV10's energy from the gas was off by 0.38 eV on average (70% of their mean size), and too low in 16. These checks, and any counts of repeated searches, are from calculations in our DFT code, another code. The quickest 26 of 28 steps that were searched afresh in both codes had the same sort of outcome, though in one a search found only a part of the path. Their r²SCAN+rVV10 barriers and other energies differed by a mean 0.018 eV (under 2%), and by at most 0.05 eV but for two reaction energies (0.13 and 0.28 eV), whose searches probably found different products. The other 2 weren't compared.", "In a random 44 steps with a whole barrier, a harder search from another seed moved that by a mean 0.04 eV (3%), and lowered no highest saddle by over 0.05 eV, but in two it found only a barrier 0.3 or 0.5 eV (5 or 48%) higher. Of eight with a partial or stray path, it lowered one by 1.05 eV (75% of those barriers' mean). Of 11 with no barrier, it gave a saddle in one. ", "Energies are electronic ones, extrapolated to no smearing, with no zero-point, thermal or entropy terms and no spin–orbit coupling. They hold for this slab and coverage, and the slab's size wasn't varied for this case."], "doubts": ["Some of these results are doubtful; see the notes after them."], "reacting_bonds": {"mechanism_searched": "The molecule's F goes to Y. Its H goes to O. The proton goes by way of a second HF, which takes it and gives up one of its own.", "site_and_mechanism": "over two bonded atoms", "bonds_to_form": ["Y105–F130", "F132–H131", "O119–H133"], "bonds_to_break": ["F130–H131", "F132–H133"], "bonds_free_to_break_or_stay": ["Y105–O119"]}, "outcome": "No barrier was found along this path. DFT followed it downhill to the reacted state. It starts 0.67 eV below the reactants apart, with the gas's nearest atom 2.3 Å from one of the surface's. The gas can also stay whole, as the adsorbed complex, and the barrier from that is unknown. The step's largest rise is from the path's end to the products apart.", "values": [{"quantity": "barrier from the path's start to its end", "definition": "No saddle was found, in r²SCAN+rVV10. The other methods didn't test that.", "eV": {"r²SCAN+rVV10": 0.0}}, {"quantity": "largest rise", "definition": "Each method's own largest rise from one state to a later one, between the reactants and the products, among the states that it calculated. In r²SCAN+rVV10 it's from the path's end to the products apart.", "eV": {"r²SCAN+rVV10": 0.82, "HSE06-D3(BJ)": 0.78, "rev-vdW-DF2": 0.75, "RPBE": 0.55}, "agreement": "The slab's 3 methods with dispersion span 0.07 eV, or 9% of r²SCAN+rVV10's value.", "zero_point_term_to_add_eV": {"r²SCAN+rVV10": -0.08}}, {"quantity": "adsorption energy", "definition": "The energy of the adsorbed complex less that of the reactants apart. It's negative where the gas binds, before it reacts. Only places near the reacting sites were searched.", "eV": {"r²SCAN+rVV10": -1.36, "HSE06-D3(BJ)": -1.22, "rev-vdW-DF2": -1.13, "RPBE": -0.38}, "agreement": "The slab's 3 methods with dispersion agree on the sign, and span 0.23 eV, or 17% of r²SCAN+rVV10's value. RPBE, without dispersion, has the same sign as r²SCAN+rVV10.", "zero_point_term_to_add_eV": {"r²SCAN+rVV10": 0.15}}, {"quantity": "reaction energy", "definition": "The energy of the products apart less that of the reactants apart. It's negative where the step releases energy. The surface after was relaxed from this path's end, and may not be in its lowest form.", "eV": {"r²SCAN+rVV10": -1.62, "HSE06-D3(BJ)": -1.53, "rev-vdW-DF2": -1.43, "RPBE": -1.0}, "agreement": "The slab's 3 methods with dispersion agree on the sign, and span 0.19 eV, or 12% of r²SCAN+rVV10's value. RPBE, without dispersion, has the same sign as r²SCAN+rVV10.", "zero_point_term_to_add_eV": {"r²SCAN+rVV10": 0.1}}, {"quantity": "reaction energy before anything leaves", "definition": "The energy of the path's end less that of the reactants apart.", "eV": {"r²SCAN+rVV10": -2.45, "HSE06-D3(BJ)": -2.31, "rev-vdW-DF2": -2.18, "RPBE": -1.56}, "agreement": "The slab's 3 methods with dispersion agree on the sign, and span 0.27 eV, or 11% of r²SCAN+rVV10's value. RPBE, without dispersion, has the same sign as r²SCAN+rVV10.", "zero_point_term_to_add_eV": {"r²SCAN+rVV10": 0.18}}, {"quantity": "desorption energy of what leaves", "definition": "The energy of the products apart less that of the path's end. It includes the surface's relaxation afterwards, and no barrier to it was searched for.", "eV": {"r²SCAN+rVV10": 0.82, "HSE06-D3(BJ)": 0.78, "rev-vdW-DF2": 0.75, "RPBE": 0.55}, "agreement": "The slab's 3 methods with dispersion agree on the sign, and span 0.07 eV, or 9% of r²SCAN+rVV10's value. RPBE, without dispersion, has the same sign as r²SCAN+rVV10.", "zero_point_term_to_add_eV": {"r²SCAN+rVV10": -0.08}}], "notes": ["A separate search over sites and conformers found no product of this equation alone that lies more than 0.05 eV below this path's."], "states": {"about": "All of these are r²SCAN+rVV10's, unless a key names another method. An atom's number is its place in the cell, and a bonded neighbour is any atom within about 1.3 times the sum of the covalent radii, which at a saddle can be a mere contact. Energies count from the surface before the step, with any arriving gas far away. Stiff vibrations are the harmonic ones above 1300 cm⁻¹, of the atoms around the reacting bonds alone. A slab's gap and edges are those of the whole thin slab at its k-points, surface states and underside included, so they aren't the material's own. Where a molecule has no bound empty level, its LUMO is a state of its box. The dipole is the whole cell's, and is positive where its positive end is on top. Bader's charges are from VASP's smooth valence density, in basins that critic2 found, and in tests lay up to 0.23 e from those of our DFT code (about 6% of Si's, and 10% of H's). ", "in_order": [{"state": "the surface before the step", "is": "a minimum", "lengths_Å": {"Y105–O119": 2.22}, "bonded_neighbours_Å": {"Y105": "O86 2.20, O119 2.22, O81 2.28, O89 2.33, F116 2.29, F122 2.38", "O119": "Y100 2.16, Y98 2.21, Y105 2.22"}, "bader_charges_e": {"Y105": 2.27, "O119": -1.42}, "gap_eV": {"r²SCAN+rVV10": 3.57, "HSE06-D3(BJ)": 4.44}, "band_edges_from_the_vacuum_eV": {"r²SCAN+rVV10": {"highest_filled": -5.62, "lowest_empty": -2.05}, "HSE06-D3(BJ)": {"highest_filled": -6.3, "lowest_empty": -1.87}}, "dipole_e_Å": 0.09}, {"state": "the first arriving gas", "is": "a molecule of HF", "lengths_Å": {"F130–H131": 0.92}, "stiff_vibrations_per_cm": [4055], "bonded_neighbours_Å": {"F130": "H131 0.92", "H131": "F130 0.92"}, "bader_charges_e": {"F130": -0.77, "H131": 0.77}, "homo_lumo_gap_eV": {"r²SCAN+rVV10": 9.72, "HSE06-D3(BJ)": 10.73}}, {"state": "the second arriving gas", "is": "a molecule of HF", "lengths_Å": {"F132–H133": 0.92}, "stiff_vibrations_per_cm": [4055], "bonded_neighbours_Å": {"F132": "H133 0.92", "H133": "F132 0.92"}, "bader_charges_e": {"F132": -0.77, "H133": 0.77}, "homo_lumo_gap_eV": {"r²SCAN+rVV10": 9.72, "HSE06-D3(BJ)": 10.73}}, {"state": "the adsorbed complex", "is": "a minimum off the path, the lowest that was found with the gas whole, which may lie at another site", "energy_eV": -1.36, "lengths_Å": {"F132–H131": 5.4, "F130–H131": 1.04, "F132–H133": 0.99, "F130–Y105": 2.31, "F132–Y93": 2.41}, "stiff_vibrations_per_cm": [2143, 2726], "bonded_neighbours_Å": {"Y93": "O109 2.14, O74 2.25, O81 2.26, O84 2.34, F113 2.36, F132 2.41, F116 2.42", "Y105": "O119 2.20, O86 2.23, O81 2.25, O89 2.37, F116 2.28, F130 2.31", "F130": "H131 1.04, Y105 2.31", "H131": "F130 1.04, F122 1.26", "F132": "H133 0.99, Y93 2.41", "H133": "F132 0.99"}, "bader_charges_e": {"Y93": 2.25, "Y105": 2.25, "F130": -0.8, "H131": 0.75, "F132": -0.81, "H133": 0.77, "sum over the atoms from the gas": -0.08}, "gap_eV": {"r²SCAN+rVV10": 3.56, "HSE06-D3(BJ)": 4.43}, "dipole_e_Å": -0.18, "other_bonds_since_the_reactants": "Y93–F132 and F122–H131 formed, and Y93–F120 and Y105–F122 parted"}, {"state": "the path's start", "is": "no minimum, but the point from which DFT's free relaxation began, as the potential's search placed it", "energy_eV": -0.67, "lengths_Å": {"Y105–F130": 4.17, "F132–H131": 1.72, "O119–H133": 2.32, "F130–H131": 0.93, "F132–H133": 0.94, "Y105–O119": 2.26}}, {"state": "the path's end", "is": "a minimum", "energy_eV": -2.45, "lengths_Å": {"Y105–F130": 2.14, "F132–H131": 1.0, "O119–H133": 0.99, "F130–H131": 1.35, "F132–H133": 1.66, "Y105–O119": 2.47}, "stiff_vibrations_per_cm": [2555, 3375], "bonded_neighbours_Å": {"Y105": "F130 2.14, F116 2.31, F122 2.40, O86 2.25, O89 2.30, O81 2.39, O119 2.47", "O119": "H133 0.99, Y100 2.29, Y98 2.33, Y105 2.47", "F130": "Y105 2.14", "H131": "F132 1.00", "F132": "H131 1.00", "H133": "O119 0.99"}, "bader_charges_e": {"Y105": 2.3, "O119": -1.47, "F130": -0.79, "H131": 0.76, "F132": -0.81, "H133": 0.71}, "gap_eV": {"r²SCAN+rVV10": 3.55, "HSE06-D3(BJ)": 4.43}, "dipole_e_Å": -0.5}, {"state": "the surface after the step", "is": "a minimum", "lengths_Å": {"Y105–F130": 2.09, "O119–H133": 0.99, "Y105–O119": 2.63}, "stiff_vibrations_per_cm": [3359], "bonded_neighbours_Å": {"Y105": "F130 2.09, F116 2.32, F122 2.40, O86 2.25, O89 2.29, O81 2.37, O119 2.63", "O119": "H133 0.99, Y100 2.25, Y98 2.29, Y105 2.63", "F130": "Y105 2.09", "H133": "O119 0.99"}, "bader_charges_e": {"Y105": 2.28, "O119": -1.45, "F130": -0.79, "H133": 0.69}, "gap_eV": {"r²SCAN+rVV10": 3.56, "HSE06-D3(BJ)": 4.42}, "band_edges_from_the_vacuum_eV": {"r²SCAN+rVV10": {"highest_filled": -5.94, "lowest_empty": -2.38}, "HSE06-D3(BJ)": {"highest_filled": -6.63, "lowest_empty": -2.2}}, "dipole_e_Å": -0.26}, {"state": "the leaving gas", "is": "a molecule of HF", "lengths_Å": {"F132–H131": 0.92}, "stiff_vibrations_per_cm": [4050], "bonded_neighbours_Å": {"H131": "F132 0.92", "F132": "H131 0.92"}, "bader_charges_e": {"H131": 0.76, "F132": -0.76}, "homo_lumo_gap_eV": {"r²SCAN+rVV10": 9.72, "HSE06-D3(BJ)": 10.73}}]}, "structures": {"about": "Positions in Å of the reacting groups and the atoms that hold them, with the vacuum along +z. The minima and saddles are r²SCAN+rVV10's. The slab is periodic in its plane, so two bonded atoms may be printed a cell apart.", "the path's start": "O81 1.90 1.22 12.19; O86 0.19 4.25 12.31; O89 3.55 4.28 12.40; Y98 -1.71 3.16 12.94; Y100 0.01 0.14 12.98; Y105 1.77 3.16 13.39; F116 3.64 2.11 14.20; O119 -0.08 2.06 14.09; F122 1.83 5.38 14.21; F130 1.92 3.89 17.49; H131 1.14 3.38 17.60; F132 -0.22 2.36 17.32; H133 -0.23 2.21 16.40", "the path's end": "O81 1.86 1.19 12.21; O86 0.17 4.20 12.36; O89 3.56 4.28 12.42; Y98 -1.78 3.18 12.87; Y100 0.02 0.02 12.87; Y105 1.83 3.20 13.50; F116 3.74 2.03 14.10; O119 -0.22 1.95 14.08; F122 1.81 5.51 14.14; F130 1.76 3.22 15.64; H131 0.76 2.67 16.37; F132 -0.06 2.19 16.69; H133 -0.28 1.94 15.06"}, "notes_on_the_results": {"doubts": ["The ending has many forms. This is the lowest that a search found in this cell, and an adsorbate may bring about a lower one. The slab's highest filled level lies in its lower half, about 0.6 eV inside the upper half's gap. The slab's lowest empty level lies in its lower half, about 0.6 eV inside the upper half's gap."]}, "run_times": ["search for the step's paths with the learned potential PET-MAD and D3(BJ) (133 atoms): 5,026 s on 16 vCPUs (AMD EPYC).", "starts for a second search with the learned potential PET-MAD and D3(BJ) (133 atoms): 397 s on 8 vCPUs (AMD EPYC).", "searches for saddles and their ends with a learned potential, and not DFT (133 atoms): 94 s on one shared H100.", "single points on a second search's paths with the learned potential PET-MAD and D3(BJ) (133 atoms): 97 s on 4 vCPUs (AMD EPYC).", "r²SCAN+rVV10 relaxation in VASP, with the learned potential PET-MAD choosing the steps, 8 runs (129 to 133 atoms): 996 to 3,195 s each on 32 vCPUs (AMD EPYC, Intel Xeon).", "r²SCAN+rVV10 single point in VASP, after a rough start in RPBE, 10 runs (129 to 133 atoms): 628 to 983 s each on 32 vCPUs (AMD EPYC, Intel Xeon).", "r²SCAN+rVV10 relaxation of a molecule in VASP, with the learned potential PET-MAD choosing the steps, 2 runs (2 atoms): 82 to 112 s each on 8 vCPUs (AMD EPYC, Intel Xeon).", "r²SCAN+rVV10 single point of a molecule in VASP, after a rough start in RPBE, 2 runs (2 atoms): 83 to 94 s each on 8 vCPUs (AMD EPYC).", "r²SCAN+rVV10 search for saddles and their ends in VASP, with the learned potential PET-MAD choosing the steps (133 atoms): 4,581 s on 32 vCPUs (AMD EPYC).", "search for the lowest product with the learned potential PET-MAD and D3(BJ), 2 runs (131 to 133 atoms): 326 to 531 s each on 16 vCPUs (AMD EPYC).", "first guesses at the step's saddles with the learned potential PET-MAD and D3(BJ) (131 atoms): 595 s on 16 vCPUs (AMD EPYC).", "relaxations with a learned potential, and not DFT (131 atoms): 47 s on one shared H100.", "checks of the proposed structures with the learned potential PET-MAD and D3(BJ) (131 atoms): 26 s on 8 vCPUs (Intel Xeon).", "rev-vdW-DF2 single point of a molecule in VASP, after a rough start in RPBE, 2 runs (2 atoms): 26 to 34 s each on 8 vCPUs (AMD EPYC).", "RPBE single point of a molecule in VASP, after a rough start in RPBE, 2 runs (2 atoms): 20 to 21 s each on 8 vCPUs (AMD EPYC, Intel Xeon).", "HSE06-D3(BJ) single point of a molecule in VASP, after a rough start in RPBE, 2 runs (2 atoms): 25 to 30 s each on 8 vCPUs (AMD EPYC, Intel Xeon).", "rev-vdW-DF2 single point in VASP, after a rough start in RPBE, 4 runs (129 to 133 atoms): 500 to 808 s each on 16 vCPUs (AMD EPYC, Intel Xeon).", "RPBE single point in VASP, after a rough start in RPBE, 4 runs (129 to 133 atoms): 388 to 623 s each on 16 vCPUs (AMD EPYC, Intel Xeon).", "HSE06-D3(BJ) single point in VASP, after a rough start in RPBE, 4 runs (129 to 133 atoms): 1,613 to 2,810 s each on 32 vCPUs (AMD EPYC).", "r²SCAN+rVV10 force constants by finite differences in VASP, 4 runs (129 to 133 atoms): 14,180 to 24,171 s each on 32 vCPUs (AMD EPYC, Intel Xeon).", "r²SCAN+rVV10 force constants by finite differences in VASP, 2 runs (2 atoms): 263 to 324 s each on 8 vCPUs (AMD EPYC, Intel Xeon)."]}